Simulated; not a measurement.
{"formula": "InAl7N8", "space_group": "Cm", "property": "a dopant's or impurity's charge states, levels and formation energy", "of": {"defect": "As on Al's site", "site": ["Al", "2a", 0.0872, 0, 0.6678]}, "series": ["Guests on Al's site in InAl7N8 (Cm)", "As on Al's site in different crystals"], "results": {"r²SCAN": {"method": {"name": "r²SCAN supercell at one k-point, searched from several starting structures in PBEsol, corrected for its size, and set against HSE06's band edges, with the energies of the states that are stable or nearly so from a larger supercell of 128 atoms", "program": "VASP 6.6.1 for the supercells and the alignment of the band edges, and our DFT code for the host's permittivities, gap in HSE06 and competing phases, with our own scripts for the search, the relaxations and the size correction", "known_error": "As it's run here, against 16 measured levels of s and p elements on a site (12 in Si or Ge), this method was 0.09 eV off on average, or 7% of the gap (34% at worst), where guessing mid-gap is 31% off. That passed our mark. It gave no value for 2 more. The tests of the method as it's run here weren't blind: the calculation, and our rules for which values count, were refined after results on those cases had been seen, though nothing was fitted to them. Formation energies were checked only for 8 interstitial 3d metals in Si, and were 0.43 eV (16%) from measured ones on average, and mostly too low.", "formation_energies": "They are VASP's, all lowered by 0.08 eV, which is our DFT code's difference from it on single points at a charge of +2, each with its own elements. That is because VASP's PAW files here are lighter."}, "values": {"host_band_gap_in_HSE06_eV": 4.53, "stable_charges": [2, 0, -1, -2], "transition_levels": [{"charges": "+2/0", "above_valence_band_eV": 2.81, "below_conduction_band_eV": 1.72}, {"charges": "0/-1", "above_valence_band_eV": 4.15, "below_conduction_band_eV": 0.38}, {"charges": "-1/-2", "above_valence_band_eV": 4.37, "below_conduction_band_eV": 0.16}], "formation_energy_with_fermi_level_at_valence_band_top_eV": {"+2": -1.77, "+1": 1.17, "0": 3.85, "-1": 8.01, "-2": 12.37, "-3": 17.51}, "formation_energy_with_fermi_level_in_mid_gap_eV": 2.76, "growth_for_these_energies": {"chemical_potentials_from_elements_at_0_K_eV": {"As": -0.78, "Al": -3.06}, "in_equilibrium_with": ["the phases into which the crystal would decompose, in its place", "elemental In", "solid InN from the Materials Project", "solid InAs from the Materials Project", "solid AlN from the Materials Project"]}, "unpaired_electrons": {"+2": 0, "0": 0, "-1": 1, "-2": 0}, "capture_of_a_carrier": {"charge_before": 0, "captures": "hole", "zero_phonon_line_eV": 2.69, "relaxation_energy_eV": 1.15, "mean_phonon_energy_meV": 55, "huang_rhys_factor": 20.8, "classical_barrier_to_nonradiative_capture_eV": 0.51, "emission_peak_if_radiative_eV": 1.54, "emission_width_at_300_K_eV": 0.67}}, "bader_charges": {"method": "Bader's partition of r²SCAN's density in our DFT code, on VASP's structures and spins, in units of e. They are usually much smaller than formal charges.", "by_the_cell's_charge": {"+2": {"guest": 2.19, "atom_that_it_replaces": 2.49, "nearest_neighbours": [{"element": "N", "count": 4, "mean_charge": -2.0, "in_the_perfect_crystal": -2.44}]}, "0": {"atom_that_it_replaces": 2.49, "nearest_neighbours": [{"element": "N", "count": 3, "mean_charge": -2.06, "in_the_perfect_crystal": -2.42}]}, "−1": {"guest": 0.69, "atom_that_it_replaces": 2.49, "nearest_neighbours": [{"element": "N", "count": 2, "mean_charge": -2.16, "in_the_perfect_crystal": -2.49}]}, "−2": {"guest": 0.17, "atom_that_it_replaces": 2.49, "nearest_neighbours": [{"element": "N", "count": 2, "mean_charge": -2.1, "in_the_perfect_crystal": -2.38}]}}}, "second_code": {"method": "Our DFT code repeated the stable states in r²SCAN as single points on VASP's structures and spins, with its own PAW files and its own energies of the elements. It then searched each for a lower electronic state, with the spin free and the atoms held. The structures, the band edges, any change in a larger supercell and any hydrogen-like estimate are taken from the first calculation, so those aren't checked.", "levels_above_valence_band": {"(+2/0)": {"VASP_eV": 2.81, "dft_eV": 2.83, "difference_as_percent_of_the_gap": 0.5}, "(0/−1)": {"VASP_eV": 4.15, "dft_eV": 4.17, "difference_as_percent_of_the_gap": 0.3}, "(−1/−2)": {"VASP_eV": 4.37, "dft_eV": 4.36, "difference_as_percent_of_the_gap": -0.2}}, "formation_energy_from_the_elements_in_mid_gap": {"VASP_eV": 5.12, "dft_eV": 5.04, "difference_as_percent": -1.5}, "search_by_charge": {"+2": "It found no state more than 0.05 eV lower.", "0": "It found no state more than 0.05 eV lower.", "−1": "It found no state more than 0.05 eV lower.", "−2": "It found no state more than 0.05 eV lower."}}, "g0w0": {"method": "Our DFT code ran G₀W₀ from r²SCAN, without spin–orbit coupling, on the host's own cell, with a k-mesh of 3×3×3, and on the defect's closed shells, with the supercell's 64 sites and one k-point. A closed shell's quasiparticle gives the level with the atoms held, and our own code corrects that for the cell's size, taking its charge as a point. VASP's energy of the relaxation that follows is added where an electron leaves, and subtracted where one arrives. A level that takes several electrons at once is the mean of its steps. These levels weren't converged in the cell's size or checked against measurements, and a d or f level can depend strongly on the functional from which G₀W₀ starts.", "host's_gap_eV": 5.17, "levels": {"(+2/0)": {"r²SCAN's_level_as_percent_of_HSE06's_gap": 62, "G₀W₀'s_level_above_its_valence_band_eV": 3.01, "as_percent_of_its_gap": 58, "steps": [{"from_charge": 2, "to_charge": 1, "G₀W₀'s_level_with_the_atoms_held_eV": 4.38, "r²SCAN's_relaxation_energy_eV": 1.09, "change_in_a_larger_supercell_eV": -0.02}, {"from_charge": 0, "to_charge": 1, "G₀W₀'s_level_with_the_atoms_held_eV": 1.44, "r²SCAN's_relaxation_energy_eV": 1.15, "change_in_a_larger_supercell_eV": 0.16}]}, "(0/−1)": {"r²SCAN's_level_as_percent_of_HSE06's_gap": 92, "G₀W₀'s_level_above_its_valence_band_eV": 4.51, "as_percent_of_its_gap": 87, "steps": [{"from_charge": 0, "to_charge": -1, "G₀W₀'s_level_with_the_atoms_held_eV": 5.76, "r²SCAN's_relaxation_energy_eV": 1.19, "change_in_a_larger_supercell_eV": -0.06}]}, "(−1/−2)": {"r²SCAN's_level_as_percent_of_HSE06's_gap": 96, "G₀W₀'s_level_above_its_valence_band_eV": 4.55, "as_percent_of_its_gap": 88, "steps": [{"from_charge": -2, "to_charge": -1, "G₀W₀'s_level_with_the_atoms_held_eV": 3.5, "r²SCAN's_relaxation_energy_eV": 0.9, "change_in_a_larger_supercell_eV": 0.15}]}}}}, "HSE06": {"method": {"name": "HSE06 supercell at one k-point, with the atoms relaxed from where r²SCAN left them after a search in PBEsol, and corrected for its size, with r²SCAN's changes of energy in a larger supercell of 128 atoms", "program": "Our DFT code, after the semilocal runs in VASP 6.6.1, with our own scripts for the search, the relaxations and the size correction", "known_error": "As it's run here, against 18 measured levels of s and p elements on a site (13 in Si or Ge), this method was 0.08 eV off on average, or 9% of the gap (36% at worst), and mostly too high, where guessing mid-gap is 32% off. That passed our mark. The tests of the method as it's run here weren't blind: the calculation, and our rules for which values count, were refined after results on those cases had been seen, though nothing was fitted to them."}, "values": {"host_band_gap_eV": 4.54, "stable_charges": [2, 0, -1, -2], "transition_levels": [{"charges": "+2/0", "above_valence_band_eV": 2.83, "below_conduction_band_eV": 1.71}, {"charges": "0/-1", "above_valence_band_eV": 4.19, "below_conduction_band_eV": 0.35}, {"charges": "-1/-2", "above_valence_band_eV": 4.22, "below_conduction_band_eV": 0.32}]}}, "DD-RSH-CAM": {"method": {"name": "DD-RSH-CAM supercell at one k-point, with the atoms relaxed from where r²SCAN left them after a search in PBEsol, and corrected for its size, with r²SCAN's changes of energy in a larger supercell of 128 atoms", "program": "Our DFT code, after the semilocal runs in VASP 6.6.1, with our own scripts for the search, the relaxations and the size correction", "known_error": "As it's run here, against 16 measured levels of s and p elements on a site (13 in Si or Ge), this method was 0.10 eV off on average, or 10% of the gap (42% at worst), and mostly too high, where guessing mid-gap is 31% off. That passed our mark. It gave no value for 2 more. The tests of the method as it's run here weren't blind: the calculation, and our rules for which values count, were refined after results on those cases had been seen, though nothing was fitted to them."}, "values": {"host_band_gap_eV": 5.22, "stable_charges": [2, 0, -1, -2], "transition_levels": [{"charges": "+2/0", "above_valence_band_eV": 3.43, "below_conduction_band_eV": 1.79}, {"charges": "0/-1", "above_valence_band_eV": 4.72, "below_conduction_band_eV": 0.49}, {"charges": "-1/-2", "above_valence_band_eV": 4.74, "below_conduction_band_eV": 0.47}]}}}, "formation_energy_from_the_elements_in_mid_gap": {"about": "The guest comes from its element at 0 K, and any atom that it replaces returns to its own, so no compound limits their chemical potentials. The Fermi level is in the middle of HSE06's gap, and each method has its own lowest charge there. The elements have r²SCAN's structures and magnetic orders in each method, but for weak moments and moves worth under 0.05 eV, and any change that r²SCAN found in a larger supercell is added in each. Unless it's noted otherwise, the r²SCAN and rev-vdW-DF2 values are VASP's, shifted by our DFT code's difference from it on single points in r²SCAN. The HSE06 value comes from the same code and supercells as its levels, with no dispersion forces. The rev-vdW-DF2 value comes from single points in VASP on r²SCAN's structures and spins, at each charge within 0.5 eV of the lowest in r²SCAN. HSE06's and rev-vdW-DF2's formation energies haven't been checked against measurements.", "r²SCAN": {"program": "VASP, shifted towards our DFT code", "charge": 2, "energy_eV": 5.04}, "HSE06": {"program": "our DFT code", "charge": 2, "energy_eV": 4.94, "by_charge_with_fermi_level_at_valence_band_top_eV": {"+2": 0.4, "0": 6.05, "−1": 10.24, "−2": 14.46}}, "rev-vdW-DF2": {"program": "VASP, shifted towards our DFT code", "charge": 2, "energy_eV": 5.02}, "agreement": {"on_the_sign": "they agree", "spread_eV": 0.1, "spread_as_percent_of_the_mean_size": 2}}, "explaining_quantities": {"about": "These are for the first supercell, and the charges that came out stable, except those whose energy is only an estimate. Each functional relaxes from the last one's structure, and stops once it's predicted to gain under 8 meV more (16 in r²SCAN, after its first step), so distances may be a few hundredths of an Å off its own minimum, or still the last one's. One k-point can split bonds that should be equal, by as much as 6% for a soft centre in a narrow gap, and so a splitting of that size doesn't show a real distortion. A guest's move off its site may be false too. Orbitals are Kohn–Sham ones at the supercell's one k-point, which misses the band edges, and count from that functional's own valence-band top with no correction for the cell's charge, so they aren't transition levels. The nearest atoms needn't all be bonded.", "host_band_edges_on_r²SCAN's_structure_with_the_mean_potentials_aligned": {"r²SCAN": {"valence_band_top_eV": 0.0, "conduction_band_bottom_eV": 3.81}, "HSE06": {"conduction_band_bottom_eV": 3.9}}, "host_static_permittivity_in_r²SCAN_principal_values": [8.3, 8.3, 9.5], "r²SCAN": {"moments_and_shares": "within VASP's atomic spheres", "nearest_atoms_of_the_replaced_atom_Å": {"N": [1.89, 1.92, 1.92, 1.92]}, "by_charge": {"+2": {"no_atom_moved_in_this_functional": true, "nearest_atoms_Å": {"N": [1.82, 1.85, 1.85, 1.86]}, "guest_off_its_site_Å": 0.01, "largest_move_of_a_host_atom_Å": 0.07, "the_cell's_moment_μB": 0, "highest_filled_orbital": {"eV": -0.2, "percent_on_the_guest": 0}, "lowest_empty_orbital": {"eV": 3.68, "percent_on_the_guest": 26}}, "0": {"nearest_atoms_Å": {"N": [1.94, 1.96, 1.96, 2.73]}, "guest_off_its_site_Å": 0.11, "largest_move_of_a_host_atom_Å": 0.76, "the_cell's_moment_μB": 0, "highest_filled_orbital": {"eV": 1.35, "percent_on_the_guest": 24}, "lowest_empty_orbital": {"eV": 4.33, "percent_on_the_guest": 30}}, "-1": {"nearest_atoms_Å": {"N": [1.99, 1.99, 2.53, 2.62]}, "guest_off_its_site_Å": 0.43, "largest_move_of_a_host_atom_Å": 0.69, "the_cell's_moment_μB": 1, "moment_on_the_guest_μB": 0.29, "highest_filled_orbital": {"eV": 2.42, "percent_on_the_guest": 45}, "lowest_empty_orbital": {"eV": 3.61, "percent_on_the_guest": 47}}, "-2": {"nearest_atoms_Å": {"N": [2.01, 2.08, 2.49], "Al": [2.61]}, "guest_off_its_site_Å": 0.56, "largest_move_of_a_host_atom_Å": 0.74, "the_cell's_moment_μB": 0, "highest_filled_orbital": {"eV": 2.51, "percent_on_the_guest": 48}, "lowest_empty_orbital": {"eV": 4.49}}}}, "HSE06": {"moments_and_shares": "Hirshfeld's and Voronoi's, in our DFT code", "nearest_atoms_of_the_replaced_atom_Å": {"N": [1.89, 1.92, 1.92, 1.92]}, "by_charge": {"+2": {"nearest_atoms_Å": {"N": [1.81, 1.83, 1.83, 1.83]}, "guest_off_its_site_Å": 0.0, "largest_move_of_a_host_atom_Å": 0.09, "the_cell's_moment_μB": 0, "highest_filled_orbital": {"eV": -0.22, "percent_on_the_guest": 0}, "lowest_empty_orbital": {"eV": 4.8, "percent_on_the_guest": 15}}, "0": {"nearest_atoms_Å": {"N": [1.92, 1.93, 1.93, 2.73]}, "guest_off_its_site_Å": 0.1, "largest_move_of_a_host_atom_Å": 0.78, "the_cell's_moment_μB": 0, "highest_filled_orbital": {"eV": 1.43, "percent_on_the_guest": 22}, "lowest_empty_orbital": {"eV": 5.18, "percent_on_the_guest": 14}}, "-1": {"nearest_atoms_Å": {"N": [1.97, 1.97, 2.52, 2.61]}, "guest_off_its_site_Å": 0.41, "largest_move_of_a_host_atom_Å": 0.7, "the_cell's_moment_μB": 1, "moment_on_the_guest_μB": 0.42, "highest_filled_orbital": {"eV": 2.67, "percent_on_the_guest": 40}, "lowest_empty_orbital": {"eV": 4.43, "percent_on_the_guest": 39}}, "-2": {"nearest_atoms_Å": {"N": [1.99, 2.05, 2.5], "Al": [2.63]}, "guest_off_its_site_Å": 0.55, "largest_move_of_a_host_atom_Å": 0.75, "the_cell's_moment_μB": 0, "highest_filled_orbital": {"eV": 2.68, "percent_on_the_guest": 44}, "lowest_empty_orbital": {"eV": 5.33, "percent_on_the_guest": 13}}}}, "DD-RSH-CAM": {"moments_and_shares": "Hirshfeld's and Voronoi's, in our DFT code", "nearest_atoms_of_the_replaced_atom_Å": {"N": [1.89, 1.92, 1.92, 1.92]}, "by_charge": {"+2": {"nearest_atoms_Å": {"N": [1.8, 1.83, 1.83, 1.83]}, "guest_off_its_site_Å": 0.0, "largest_move_of_a_host_atom_Å": 0.1, "the_cell's_moment_μB": 0, "highest_filled_orbital": {"eV": -0.24, "percent_on_the_guest": 0}, "lowest_empty_orbital": {"eV": 5.71, "percent_on_the_guest": 11}}, "0": {"nearest_atoms_Å": {"N": [1.92, 1.93, 1.93, 2.76]}, "guest_off_its_site_Å": 0.11, "largest_move_of_a_host_atom_Å": 0.8, "the_cell's_moment_μB": 0, "highest_filled_orbital": {"eV": 1.48, "percent_on_the_guest": 25}, "lowest_empty_orbital": {"eV": 6.0, "percent_on_the_guest": 11}}, "-1": {"nearest_atoms_Å": {"N": [1.94, 1.94, 2.54, 2.68]}, "guest_off_its_site_Å": 0.42, "largest_move_of_a_host_atom_Å": 0.73, "the_cell's_moment_μB": 1, "moment_on_the_guest_μB": 0.42, "highest_filled_orbital": {"eV": 2.72, "percent_on_the_guest": 42}, "lowest_empty_orbital": {"eV": 5.29, "percent_on_the_guest": 38}}, "-2": {"nearest_atoms_Å": {"N": [1.98, 2.04, 2.53], "Al": [2.63]}, "guest_off_its_site_Å": 0.55, "largest_move_of_a_host_atom_Å": 0.76, "the_cell's_moment_μB": 0, "highest_filled_orbital": {"eV": 2.82, "percent_on_the_guest": 45}, "lowest_empty_orbital": {"eV": 6.14, "percent_on_the_guest": 10}}}}}, "structure": {"host": {"relaxed_in": "r²SCAN", "relaxed_by": "our DFT code", "cell": {"a": 10.17, "b": 6.315, "c": 7.464, "beta": 132.77}, "sites": [["In", "2a", 0, 0, 0], ["Al", "2a", 0.0872, 0, 0.6678], ["Al", "2a", 0.5008, 0, 0.0076], ["Al", "2a", 0.5767, 0, 0.6676], ["Al", "4b", 0.2497, 0.2528, 0.5039], ["Al", "4b", 0.3373, 0.2498, 0.1753], ["N", "2a", 0.2086, 0, 0.0022], ["N", "2a", 0.277, 0, 0.6695], ["N", "2a", 0.6919, 0, 0.0059], ["N", "2a", 0.7506, 0, 0.6437], ["N", "4b", 0.0273, 0.2674, 0.1858], ["N", "4b", 0.439, 0.2528, 0.5054]], "starting_structure": "an ordered model of a disordered alloy, made by putting other elements into a structure from the Materials Project or the Crystallography Open Database and relaxing it with the learned potential PET-OMat"}, "defect_in_r²SCAN": {"supercell_vectors_Å": [[-5.07, 6.315, 5.478], [5.07, 6.315, -5.478], [-5.1, 6.315, -5.481]], "the_16_nearest_atoms_from_the_guest_by_charge_Å": {"+2": [["N", -0.48, 0.0, 1.76], ["N", -0.67, 1.5, -0.86], ["N", -0.67, -1.5, -0.86], ["N", 1.86, 0.0, 0.0], ["Al", 2.5, 1.64, -0.93], ["Al", 2.5, -1.64, -0.93], ["Al", 2.51, 0.0, 1.91], ["Al", -0.03, 1.56, -2.76], ["Al", -0.03, -1.56, -2.76], ["Al", -0.09, -3.2, 0.02], ["Al", -0.09, 3.2, 0.02], ["Al", -2.66, -1.56, -0.89], ["Al", -2.66, 1.56, -0.89], ["In", -2.63, 0.0, 1.84], ["Al", -0.03, 1.62, 2.78], ["Al", -0.03, -1.62, 2.78]], "0": [["N", -0.5, 0.0, 1.87], ["N", -0.79, -1.6, -0.81], ["N", -0.8, 1.6, -0.81], ["N", 2.72, 0.0, 0.17], ["Al", -0.02, 1.58, -2.61], ["Al", -0.02, -1.58, -2.61], ["Al", -0.08, -3.16, 0.11], ["Al", -0.08, 3.16, 0.11], ["Al", 2.64, 1.61, -0.79], ["Al", 2.64, -1.61, -0.79], ["Al", -2.71, -1.56, -0.8], ["Al", -2.71, 1.56, -0.8], ["In", -2.65, 0.0, 1.88], ["Al", 0.01, 1.58, 2.87], ["Al", 0.01, -1.58, 2.87], ["Al", 2.67, 0.0, 2.03]], "-1": [["N", -0.9, -1.68, -0.56], ["N", -0.9, 1.68, -0.56], ["N", -0.57, 0.0, 2.46], ["N", 2.57, 0.0, 0.49], ["Al", -0.08, -1.57, -2.29], ["Al", -0.08, 1.57, -2.29], ["Al", 2.54, 1.6, -0.48], ["Al", 2.54, -1.6, -0.48], ["Al", -0.17, -3.15, 0.43], ["Al", -0.17, 3.15, 0.43], ["Al", -2.79, -1.57, -0.49], ["Al", -2.79, 1.57, -0.49], ["N", -0.72, 0.0, -3.23], ["N", 1.81, 1.7, -2.2], ["N", 1.81, -1.7, -2.2], ["In", -2.62, 0.0, 2.2]], "-2": [["N", -0.78, -0.48, 1.79], ["N", -1.14, 1.28, -1.18], ["N", 2.43, -0.51, -0.07], ["Al", -0.28, 2.59, -0.12], ["Al", 2.33, 1.14, -0.99], ["Al", -0.23, 1.11, 2.61], ["N", -1.16, -2.45, -1.28], ["Al", 2.41, -0.48, 1.79], ["Al", -0.32, 1.09, -2.85], ["N", 1.63, 2.73, -0.28], ["Al", 2.31, -2.1, -1.04], ["N", -0.91, 2.68, 1.7], ["In", -2.87, -0.5, 1.59], ["N", 1.66, 0.98, 2.72], ["Al", -2.97, 1.07, -1.09], ["Al", -0.26, -2.07, 2.61]]}}}, "notes": {"on all the methods": ["Charges from +2 to −4 were calculated, in a supercell of 64 atoms whose images lie 9.8 Å apart. There, at one mean-value k-point, away from Γ, VASP relaxed 176 defect structures with PBEsol, and then, with r²SCAN, the best at each charge that the defect held. A relaxation stops, often at its first step in the second functional, once it is predicted to gain under 4 meV more in the first or 8 meV in the second (16 after its first step), and that gain is counted. One that runs out of steps may have up to 50 meV left. The size correction (after Kumagai and Oba) uses a static permittivity of 8.3 to 9.5 by axis. Of the structures in PBEsol, 44 began from random distortions on the reported site, at charges of +2, +1, 0, −1 and −2. Where PBEsol left other forms near the best there, the lowest few were relaxed in r²SCAN too. Last, 15 in PBEsol began from the best structure of a nearby charge. That stage found no clearly lower state that is counted. Since the first supercell's size can decide between close structures, three more of them, at a charge of −2, were relaxed in r²SCAN in a larger one too. No clearly lower state came of that. Each of three sites of Al had its own search through the charges. The numbers here are for the site Al1, on which the defect costs least in r²SCAN, to within 0.05 eV, at a charge of 0. Of the five sites that Al has, only three were calculated.", "The levels on the other sites are only for information, and are from r²SCAN's energies in the first supercell, counted from HSE06's valence-band top. On Al4 it costs 0.22 eV less in mid-gap, and has (+2/0) at 3.00 eV; (0/−1) at 4.33 eV; (−1/−2) at 4.43 eV. On Al5 it costs 0.10 eV less in mid-gap, and has (+2/0) at 2.86 eV; (0/−2) at 4.20 eV.", "Only the nearest neighbours are listed, so longer bonds may be left out.", "An element's sites are numbered in the order in which the structure lists them.", "Every value leaves out spin–orbit coupling, which in r²SCAN hardly changes the host's gap.", "The host was relaxed with its symmetry kept. On a coarser k-mesh that both codes took, VASP's gap with the supercell's PAW files differs from our DFT code's in HSE06 by −0.011 eV (−0.2%), and in DD-RSH-CAM by −0.041 eV (−0.8%). The conduction-band bottom is set by our DFT code's gap, so depths below it from VASP's cells would change by as much against VASP's own.", "DD-RSH-CAM's share of exact exchange comes from the electronic permittivity in r²SCAN, and wasn't made self-consistent. Fitted to the screening in the random-phase approximation on r²SCAN's bands, its inverse range is 1.43 Å⁻¹.", "The search can still miss a lower structure. In 91 settled defects of a random sample, twelve further random starting structures at each charge that they held lowered the least energy at some Fermi level by over 0.1 eV in 11, in r²SCAN's first supercell. The median of those falls was 0.4 eV (17% of the gap), and the largest 1.9 eV. Counting unstable charges too, 27 of 424 states fell by over 0.1 eV. This record's values include no such further random structures.", "To scale any error here, 0.1 eV is 2.2% of this crystal's gap in HSE06. The tests and other runs of ours that the methods' notes cite mostly used earlier builds of the programs."], "on r²SCAN": ["Aligned by the mean electrostatic potential, HSE06's valence-band top lies 0.63 eV below r²SCAN's, and its conduction-band bottom 0.09 eV above r²SCAN's, whose gap is 3.81 eV with the supercell's settings. Unless it is said below, a deep level stays put while those edges move, so its depth changes by that edge's shift.", "With r²SCAN, VASP also relaxed the states that are stable or nearly so in a larger supercell, of 128 atoms whose images lie 12.0 Å apart, and corrected them likewise. That changed their energies by 0.00 eV at +2, −0.02 eV at +1, +0.14 eV at 0, +0.08 eV at −1 and +0.22 eV at −2. The results include those changes, while the structures and the relaxation that follows a capture are the first cell's. Any other charge takes the change of the nearest one that was repeated. Counting from the valence-band top, the first cell alone gave (+2/0) at 2.74 eV; (0/−1) at 4.21 eV; (−1/−2) at 4.22 eV. A still larger cell might move (−1/−2) by up to as much again, either way.", "The level (+2/0) takes more than one electron at once (negative U), and there the charge +1 lies 0.13 eV higher.", "At a charge of +2, it has 4 N at 1.82 to 1.86 Å, where Al had 4 N at 1.89 to 1.92 Å. At a charge of 0, it has 3 N at 1.95 Å, where Al had 4 N at 1.89 to 1.92 Å (of which 1 N is now 2.73 Å away), and one N atom has moved 0.8 Å away from the defect's site. At a charge of −1, with one unpaired electron and 76% of the atoms' spin on one As and one N, it has 2 N at 1.99 Å, where Al had 4 N at 1.89 to 1.92 Å (of which 2 N are now 2.53 to 2.62 Å away), and lies 0.4 Å off the site. At a charge of −2, it has 2 N at 2.01 to 2.08 Å, where Al had 4 N at 1.89 to 1.92 Å (of which 2 N are now 2.49 to 3.00 Å away), and lies 0.6 Å off the site, and one N atom has moved 0.7 Å away from the defect's site.", "By these energies the crystal can't form from N₂ at 1000 K and 1 bar (−1.03 eV for N), so, of the growths that its competing phases allow, the one that needs the least of that gas is taken, whether or not it is the best. These energies put the crystal 45 meV per atom above its competing phases of other formulas, so it is taken as level with them, which narrows the chemical potentials' range or fixes them.", "At a charge of 0 the defect can capture a hole from the valence-band top, which frees 2.69 eV. The atoms then move, by 3.6 amu^½ Å in mass-weighted distance, and give 1.15 eV to phonons, so the emission peaks at 1.54 eV. Of that relaxation, 0.26 eV is the correction for the cell's size, mostly for the ions' polarisation beyond it. The motion and its forces are only those within the cell. By the forces that set off that motion, the phonons' mean energy is 55 meV, and so the Huang–Rhys factor is 21. That makes the band 0.59 eV wide at half its height in the cold, and 0.67 eV at 300 K. The two states' parabolas cross 0.51 eV up, which is the classical barrier to capture without light. Any error in HSE06's gap passes into these energies. This capture is at the level (+1/0), 2.69 eV above the valence-band top and 1.84 eV below the conduction-band bottom. That isn't among the levels above, since the state at a charge of +1 misses being stable by 0.13 eV where it comes nearest. In that state, with one unpaired electron and 82% of the atoms' spin on three N and one As, it has 4 N at 1.91 to 2.03 Å, where Al had 4 N at 1.89 to 1.92 Å. Stiff modes rule the phonons' mean energy, so the Huang–Rhys factor is a lower bound. In our tests of an earlier version of this method in GaN, emission peaks were 0.15 to 0.9 eV too low, or 4 to 26% of its gap.", "That near the conduction-band bottom, and at so high a charge, (−1/−2) may not lie in the gap at all, given the error of the correction for the cell's size.", "With the Fermi level at the valence-band top, the formation energy is 22.53 eV at a charge of −4. By these runs that charge is never stable, and in a larger cell the defect may not keep it.", "With the Fermi level less than 0.88 eV above the valence-band top its energy is below zero, so it would form until it had pushed the Fermi level back.", "The size correction reaches 1.8 eV in the first supercell, so the energy at a charge of −3 is less sure. The charge −1 is stable by only 0.11 eV, which is within this method's error, so it may not be stable at all. HSE06 often makes so wide a gap too narrow, by a few tenths of an eV or, in the widest, by over 2 eV, so levels may lie further from one edge or both than is given, and one just inside the true gap may be missed. The edges' error also passes into the formation energies of charged states, and of those with a shallow or localised carrier.", "The chemical potentials rest on energies at 0 K in r²SCAN, by our DFT code, of the elements, the host and any competing phases, each relaxed within its symmetry and searched for lower magnetic states in small cells. Those phases were picked from lists of known and predicted crystals by earlier calculations and learned potentials' estimates, so one may have been missed. Unmeasured cells that seem to be only the host with a little of the guest weren't counted."], "on HSE06": ["Our DFT code then relaxed the perfect cell and seven of the defect's structures in HSE06, on the same lattice. The perfect cell's atoms moved by up to 0.01 Å, which gained 0.01 eV, and the defect's structures were given the same moves beforehand. The valence-band top and the gap of 4.54 eV are HSE06's by our DFT code for the crystal's own cell, whose atoms were relaxed likewise, but on a k-mesh and with its symmetry kept. That widened the gap by 0.01 eV.", "At each structure's end our DFT code searched for a lower electronic state, with the net spin free. The atoms were held in that search, so it can miss a state that is lower only once they have moved. For the states that count it found none more than 0.03 eV lower.", "With r²SCAN, VASP also relaxed the states that are stable or nearly so in a larger supercell, of 128 atoms whose images lie 12.0 Å apart, and corrected them likewise. That changed their energies by 0.00 eV at +2, −0.02 eV at +1, +0.14 eV at 0, +0.08 eV at −1 and +0.22 eV at −2. HSE06 wasn't run in that cell, and its energies at those charges are given the same changes. A still larger cell might move a level by up to as much again, either way. Any other charge takes the change of the nearest one that was repeated.", "As the Fermi level rises through the gap, the defect's charge goes from +2 to 0, then −1, then −2. (+2/0) lies 2.83 eV above the valence-band top and 1.71 eV below the conduction-band bottom. It takes more than one electron at once (negative U), and there the charge +1 lies 0.29 eV higher. (0/−1) lies 4.19 eV above the valence-band top and 0.35 eV below the conduction-band bottom. (−1/−2) lies 4.22 eV above the valence-band top and 0.32 eV below the conduction-band bottom.", "Counting from the valence-band top, the study from r²SCAN's energies, in HSE06's gap of 4.53 eV on r²SCAN's structure, has (+2/0) at 2.81 eV; (0/−1) at 4.15 eV; (−1/−2) at 4.37 eV.", "At a charge of +2, it has 4 N at 1.81 to 1.83 Å, where Al had 4 N at 1.89 to 1.92 Å. At a charge of 0, it has 3 N at 1.93 Å, where Al had 4 N at 1.89 to 1.92 Å (of which 1 N is now 2.73 Å away), and one N atom has moved 0.8 Å away from the defect's site. At a charge of −1, with one unpaired electron and 63% of the atoms' spin on one As and one N, it has 2 N at 1.97 Å, where Al had 4 N at 1.89 to 1.92 Å (of which 2 N are now 2.52 to 2.61 Å away), and lies 0.4 Å off the site, and one N atom has moved 0.7 Å away from the defect's site. At a charge of −2, it has 2 N at 1.99 to 2.05 Å, where Al had 4 N at 1.89 to 1.92 Å (of which 2 N are now 2.50 to 2.99 Å away), and lies 0.5 Å off the site, and one N atom has moved 0.7 Å away from the defect's site.", "The defect's own relaxation in HSE06 gained 0.02 eV at +2, 0.01 eV at +1, 0.03 eV at 0, 0.02 eV at −1, 0.02 eV at −2, 0.02 eV at −3 and 0.02 eV at −4.", "The following capture's numbers are only for information, and aren't settled, since one of its two states isn't counted as stable. At a charge of 0 the defect can capture a hole from the valence-band top, which frees 2.54 eV. Of that relaxation, 0.27 eV is the correction for the cell's size, mostly for the ions' polarisation beyond it. The motion and its forces are only those within the cell. By the forces that set off that motion, the phonons' mean energy is 57 meV, and so the Huang–Rhys factor is 21. That makes the band 0.62 eV wide at half its height in the cold, and 0.69 eV at 300 K. The two states' parabolas cross 0.36 eV up, which is the classical barrier to capture without light. Any error in HSE06's gap passes into these energies. This capture is at the level (+1/0), 2.54 eV above the valence-band top and 2.00 eV below the conduction-band bottom. That isn't among the levels above, since the state at a charge of +1 misses being stable by 0.29 eV where it comes nearest. In that state, with one unpaired electron and 73% of the atoms' spin on three N and one As, it has 4 N at 1.89 to 2.03 Å, where Al had 4 N at 1.89 to 1.92 Å.", "The charge −1 is stable by only 0.01 eV, which is within this method's error, so it may not be stable at all. HSE06 often makes so wide a gap too narrow, by a few tenths of an eV or, in the widest, by over 2 eV, so levels may lie further from one edge or both than is given, and one just inside the true gap may be missed."], "on DD-RSH-CAM": ["Our DFT code then relaxed the perfect cell and seven of the defect's structures in DD-RSH-CAM, on the same lattice. The perfect cell's atoms moved by up to 0.01 Å, which gained 0.01 eV, and the defect's structures were given the same moves beforehand. The valence-band top and the gap of 5.22 eV are DD-RSH-CAM's by our DFT code for the crystal's own cell, whose atoms were relaxed likewise, but on a k-mesh and with its symmetry kept. That widened the gap by 0.01 eV. DD-RSH-CAM's share of exact exchange falls from 100% at short range to 22% at long range, which is the inverse of the crystal's electronic permittivity, and is half way between at 0.3 Å.", "At each structure's end our DFT code searched for a lower electronic state, with the net spin free. The atoms were held in that search, so it can miss a state that is lower only once they have moved. For the states that count it found none more than 0.03 eV lower.", "With r²SCAN, VASP also relaxed the states that are stable or nearly so in a larger supercell, of 128 atoms whose images lie 12.0 Å apart, and corrected them likewise. That changed their energies by 0.00 eV at +2, −0.02 eV at +1, +0.14 eV at 0, +0.08 eV at −1 and +0.22 eV at −2. DD-RSH-CAM wasn't run in that cell, and its energies at those charges are given the same changes. A still larger cell might move a level by up to as much again, either way. Any other charge takes the change of the nearest one that was repeated.", "As the Fermi level rises through the gap, the defect's charge goes from +2 to 0, then −1, then −2. (+2/0) lies 3.43 eV above the valence-band top and 1.79 eV below the conduction-band bottom. It takes more than one electron at once (negative U), and there the charge +1 lies 0.34 eV higher. (0/−1) lies 4.72 eV above the valence-band top and 0.49 eV below the conduction-band bottom. (−1/−2) lies 4.74 eV above the valence-band top and 0.47 eV below the conduction-band bottom.", "Counting from the valence-band top, the study from r²SCAN's energies, in HSE06's gap of 4.5 eV, has (+2/0) at 2.81 eV; (0/−1) at 4.15 eV; (−1/−2) at 4.37 eV. That puts (+2/0) 1.72 eV, (0/−1) 0.38 eV and (−1/−2) 0.16 eV below HSE06's conduction-band bottom.", "At a charge of +2, it has 4 N at 1.80 to 1.83 Å, where Al had 4 N at 1.89 to 1.92 Å. At a charge of 0, it has 3 N at 1.92 Å, where Al had 4 N at 1.89 to 1.92 Å (of which 1 N is now 2.76 Å away), and one N atom has moved 0.8 Å away from the defect's site. At a charge of −1, with one unpaired electron and 64% of the atoms' spin on one As and one N, it has 2 N at 1.94 Å, where Al had 4 N at 1.89 to 1.92 Å (of which 2 N are now 2.54 to 2.68 Å away), and lies 0.4 Å off the site, and one N atom has moved 0.7 Å away from the defect's site. At a charge of −2, it has 2 N at 1.98 to 2.04 Å, where Al had 4 N at 1.89 to 1.92 Å (of which 2 N are now 2.53 to 3.01 Å away), and lies 0.5 Å off the site, and one N atom has moved 0.8 Å away from the defect's site.", "At a charge of −4 it can rearrange, but the best such structure that was found misses being stable by 0.60 eV where it comes nearest: it has 1 N at 2.07 Å and 1 Al at 2.45 Å, where Al had 4 N at 1.89 to 1.92 Å (of which 3 N are now 2.60 to 3.01 Å away), and lies 0.9 Å off the site, and one N atom has moved 1.0 Å away from the defect's site.", "The defect's own relaxation in DD-RSH-CAM gained 0.03 eV at +2, 0.03 eV at +1, 0.05 eV at 0, 0.04 eV at −1, 0.03 eV at −2, 0.04 eV at −3 and 0.04 eV at −4.", "The following capture's numbers are only for information, and aren't settled, since one of its two states isn't counted as stable. At a charge of 0 the defect can capture a hole from the valence-band top, which frees 3.08 eV. Of that relaxation, 0.27 eV is the correction for the cell's size, mostly for the ions' polarisation beyond it. The motion and its forces are only those within the cell. By the forces that set off that motion, the phonons' mean energy is 60 meV, and so the Huang–Rhys factor is 21. That makes the band 0.65 eV wide at half its height in the cold, and 0.72 eV at 300 K. The two states' parabolas cross 0.63 eV up, which is the classical barrier to capture without light. Any error in DD-RSH-CAM's gap passes into these energies. This capture is at the level (+1/0), 3.08 eV above the valence-band top and 2.13 eV below the conduction-band bottom. That isn't among the levels above, since the state at a charge of +1 misses being stable by 0.34 eV where it comes nearest. In that state, with one unpaired electron and 76% of the atoms' spin on three N and one As, it has 4 N at 1.86 to 2.03 Å, where Al had 4 N at 1.89 to 1.92 Å.", "The charge −1 is stable by only 0.01 eV, which is within this method's error, so it may not be stable at all."]}, "run_times": ["HSE06 single point, with a search for lower states, in our DFT code, 2 runs (64 atoms): 89 to 137 s each on 8 vCPUs (AMD EPYC).", "HSE06 relaxation, with a search for lower states, in our DFT code, 8 runs (64 atoms): 68 to 1,270 s each on 8 vCPUs (AMD EPYC, Intel Xeon).", "HSE06 band edges of the host in our DFT code (16 atoms): 20 s on 16 vCPUs (AMD EPYC).", "HSE06 relaxation of the host's own cell in our DFT code (16 atoms): 82 s on 8 vCPUs (Intel Xeon).", "HSE06 band edges of the host in our DFT code (16 atoms): 69 s on 8 vCPUs (Intel Xeon).", "DD-RSH-CAM single point, with a search for lower states, in our DFT code, 2 runs (64 atoms): 201 to 205 s each on 8 vCPUs (AMD EPYC).", "DD-RSH-CAM relaxation, with a search for lower states, in our DFT code, 8 runs (64 atoms): 85 to 923 s each on 8 vCPUs (AMD EPYC, Intel Xeon).", "DD-RSH-CAM band edges of the host in our DFT code (16 atoms): 29 s on 16 vCPUs (AMD EPYC).", "DD-RSH-CAM relaxation of the host's own cell in our DFT code (16 atoms): 123 s on 8 vCPUs (Intel Xeon).", "DD-RSH-CAM band edges of the host in our DFT code (16 atoms): 55 s on 8 vCPUs (Intel Xeon).", "HSE06 single point of a reference in our DFT code, 2 runs (1 to 2 atoms): 12 to 65 s each on 8 vCPUs (AMD EPYC).", "r²SCAN single point, with a search for lower states, in our DFT code, 5 runs (64 atoms): 17 to 114 s each on 8 vCPUs (AMD EPYC, Intel Xeon).", "r²SCAN single point of a reference in our DFT code, 2 runs (1 to 2 atoms): 3 to 7 s each on 8 vCPUs (AMD EPYC).", "G₀W₀ of the host in our DFT code (16 atoms): 14 s on 16 vCPUs (AMD EPYC).", "G₀W₀ of a doped supercell in our DFT code, 3 runs (64 atoms): 53 to 66 s each on 16 vCPUs (AMD EPYC, Intel Xeon)."]}